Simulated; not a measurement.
{"formula": "Ag2ScF5", "space_group": "Pnma", "property": "refractive index and optical absorption", "method": {"name": "r²SCAN by independent particles, moved to HSE06's gap, without excitons, local fields, phonons or spin–orbit coupling", "program": "dft", "known_error": "In our tests on 54 crystals with direct gaps over 1.2 eV, it missed the refractive index measured below the gap by 3% on average, while Abbe numbers were about a quarter too high, and absorption near the edge was often only half the measured."}, "notes": ["The onsets share the error of HSE06's gap. In our tests on 80 compounds of Cu or Ag, HSE06 missed the measured gap by 0.35 eV on average, and was usually too narrow.", "The remaining notes are on the crystal's structure and ground state.", "r²SCAN puts Cu's and Ag's filled d levels too high, so such a compound's gap is typically 1 to 2 eV too narrow, and can close."], "caution": "Some of these results are doubtful; see the notes after them.", "structure": {"cell": {"a": 10.161, "b": 6.65, "c": 6.159}, "sites": [["Ag", "8d", 0.172, 0.0031, 0.0391], ["Sc", "4c", 0.0042, 0.25, 0.5693], ["F", "4c", 0.017, 0.25, 0.9031], ["F", "4c", 0.1662, 0.25, 0.3781], ["F", "4c", 0.3095, 0.25, 0.8334], ["F", "8d", 0.0745, 0.5405, 0.6507]], "relaxed_in": "r²SCAN", "starting_structure": "a guess, made by putting other elements into another crystal's structure, and relaxing or resizing it with learned potentials"}, "values": {"refractive_index_at_long_wavelengths": 1.68, "electronic_permittivity": 2.84, "refractive_index_at_589_nm": 1.7, "refractive_index_at_589_nm_by_polarisation": {"along a": 1.7, "along b": 1.7, "along c": 1.71}, "birefringence_at_long_wavelengths": 0.008, "birefringence_at_589_nm": 0.008, "abbe_number": 50, "onset_of_direct_absorption_at_1_per_μm_eV": 4.74, "onset_above_band_gap_eV": 0.92, "onset_of_direct_absorption_at_10_per_μm_eV": 6.28, "direct_absorption_at_589_nm_per_μm": 0, "efficiency_of_an_ideal_solar_cell_0.5_μm_thick_by_direct_absorption_percent": 0.0}, "ground_state": {"method": "r²SCAN", "program": "dft", "energy_above_hull_meV_per_atom": 0, "magnetic_order": "none"}, "notes_on_the_results": {"notes": ["Every transition is moved up by 1.47 eV, which makes the least direct gap 3.82 eV, as in HSE06. That is also its band gap.", "The transition across r²SCAN's least direct gap, at Γ, is forbidden or nearly so: its Kane energy 2|p|²/m is under 0.01 eV. The first transition at that point whose mean Kane energy is 1 eV or more lies 2.97 eV higher.", "Direct absorption that is under 1 per μm, but can still matter in a thick piece, begins at the least direct gap of 3.82 eV.", "The polarisations' onsets lie close together: their spread, from where one reaches 1 per μm to where all do, is 0.03 eV.", "Up to 11 eV, the mean ε₂, smoothed by 0.1 eV, has a peak of 1.5 at 7.8 eV.", "Spin–orbit coupling, which is left out, narrows the least direct gap by 0.11 eV, and may move the onsets by as much."]}, "run_times": {"this_property": ["HSE06 single point with band energies (32 atoms, 24 k-points, bands at 4 k-points): 45 s on 16 vCPUs (AMD EPYC).", "r²SCAN single point with independent-particle optics (32 atoms, 36 k-points, 18-point k-mesh for the optics, 280 bands, k·p interpolation between the k-points): 91 s on 4 vCPUs (AMD EPYC).", "r²SCAN single point with independent-particle optics (32 atoms, 36 k-points, 1 k-point for the optics, 65 empty bands): 36 s on 4 vCPUs (AMD EPYC).", "Together these used 20 vCPU-minutes."]}}